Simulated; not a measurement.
{"formula": "Pd3AuO6", "space_group": "Cmmm", "property": "Bader charges", "method": {"name": "r²SCAN, with Bader's analysis of the density", "program": "our DFT code", "known_error": "In our tests on over 100 crystals, our DFT code's and VASP's mean charges of an element differed by 0.01 e in the median, and by about 0.3 e at most, in perchlorates, where our DFT code's match a calculation with all the electrons."}, "notes": ["Sites are numbered by element in the order of the structure's list, and are given only where an element's atoms differ by 0.05 e or more.", "A Bader charge is not an oxidation state: in a salt it's usually smaller, and in an alloy it also counts how the atoms share the space.", "Our own script averages the atoms' charges, and gives any maximum of the density on a bond between two like atoms of a non-metal or metalloid to those atoms.", "Electrons between the atoms, as in an electride, count as an atom's unless the density has a maximum there.", "The values leave out spin–orbit coupling."], "structure": {"cell": {"a": 7.428, "b": 10.125, "c": 3.101}, "sites": [["Pd", "2a", 0, 0, 0], ["Pd", "4f", 0.25, 0.25, 0.5], ["Au", "2b", 0.5, 0, 0], ["O", "4j", 0, 0.3524, 0.5], ["O", "8p", 0.1956, 0.1306, 0]], "relaxed_in": "r²SCAN", "starting_structure": "a calculated one from the Open Quantum Materials Database"}, "values": {"mean_charges_e": {"Pd": 1.28, "Au": 1.11, "O": -0.83}, "charges_of_unlike_sites_e": {"Pd1": 1.03, "Pd2": 1.41, "O1": -0.78, "O2": -0.85}, "mean_basin_volumes_Å3": {"Pd": 13.0, "Au": 15.6, "O": 10.3}}, "ground_state": {"method": "r²SCAN", "program": "our DFT code", "energy_above_hull_meV_per_atom": 38, "magnetic_order": "none"}, "run_times": {"this_property": ["Our DFT code, r²SCAN single point with Bader charges (10 atoms, 784 k-points): 32 s on 4 vCPUs (AMD EPYC)."]}}